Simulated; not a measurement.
{"material": "AlN with Be on 12.5% of the cation sites and Ge on 12.5% of the cation sites, stress-free", "series": ["AlN with 6 Be on cation sites and 6 X on cation sites, in a cell of 48 formula units, stress-free: the element X changes", "AlN with n Be on cation sites and n Ge on cation sites, in a cell of 48 formula units, stress-free: the number n changes", "AlN with 6 X on cation sites and 6 Ge on cation sites, in a cell of 48 formula units, stress-free: the element X changes"], "method": "Plane-wave PAW DFT in our DFT code, with static nuclei, in a neutral periodic cell of 48 formula units, Al36Be6Ge6N48. Structures were searched with the learned potential PET-MAD, which also proposed the steps, and relaxed on r²SCAN+rVV10's forces at the k-point (¼, ¼, ¼). Values in r²SCAN, PBEsol and LDA are each relaxed again in that functional, on its own lattice, and HSE06's are single points on the r²SCAN+rVV10 structures. Energies, gaps and charges are taken on four k-points that include Γ, after a search for lower electronic states, which also tries spin in the main method, and in the others if the gap is narrow. A gap is between the last filled and the first empty level there, a defect's included. The smooth cutoff is centred at 570 eV, or 510 eV in HSE06. The cell's size and c/a are free, and it keeps its hexagonal shape. The cations are in one fixed quasi-random arrangement. Coordinations are Hoppe's effective ones, with their weighted bond lengths. The dopants' and vacancies' sites aren't searched again in the reversed state, so it can differ in energy. Uniform reversal is a climbing elastic band on which the columns of atoms along c are held in step. The atoms are otherwise free. A barrier is its top over the starting state. That top wasn't tested for a second unstable direction, so a lower way may lie beside it. The polarisation is half the charge that a reversal moves along c, by Berry phases. Those phases, and the images' and the reversed state's energies, are at (¼, ¼, ¼). The steepest slope is the field along c at which the band's own path would run downhill throughout. Nothing is relaxed in a field, so it only estimates the intrinsic coercive field. Real films switch by nuclei and moving walls, at lower fields. The free path holds no atoms, and its barrier depends on the cell's size. It was searched with PET-MAD, on which its way between the saddles rests. The other methods have only the saddle that is highest in the main one.", "known_errors": ["The checks against measurements give mean differences, for r²SCAN+rVV10 unless another method is named. Our marks were set beforehand. A value's is in brackets, and changes between compositions or stresses have to be within 50% of their size, with 80% going the right way.", "The polarisation, against the remanent one of AlScN, AlBN, AlYN, AlGdN, GaScN and ZnMgO films: 7% off on 15 values (mark 10%); the changes are 37% off; 6 of 6 go the right way. This met our marks.", "The steepest slope of a uniform reversal's energy against its polarisation, in stress-free cells, against alloy films' coercive fields: 4.0 times as large on 9 values (mark 50%). This missed our marks. In clamped AlScN it's 6 times. Films switch by nuclei and moving walls.", "That slope's relative changes, against those of coercive fields: the changes are 39% off; 12 of 14 go the right way. This met our marks.", "Barriers have no measured values. Other dopants weren't checked, nor the effects of vacancies.", "VASP's r²SCAN+rVV10 differs by 1% on 6 barriers (of 228 meV per formula unit on average).", "In undoped crystals, on 24 barriers (of 409 meV per formula unit on average), the differences from the RPA are 3% for r²SCAN+rVV10, 4% for r²SCAN, 8% for PBEsol, 4% for LDA and 2% for HSE06.", "The free path is searched twice, the second time harder, and the lower sound one is kept. ", "Our DFT code warns that the Berry phases' mesh is coarse, but 2×2×4 k-points changed 7 polarisations by 0.2% at most.", "Another quasi-random arrangement of the dopants changed 12 uniform barriers by 4% on average, and 19 meV per formula unit at most."], "starting_state": {"r²SCAN+rVV10": {"a_A": 3.076, "c_A": 4.943, "c_over_a": 1.607, "mean_u": 0.3807, "least_and_most_buckling_of_a_column_A": [0.56, 0.71], "volume_per_cation_site_A3": 20.26, "by_element": {"Al": {"coordination": 3.9, "bond_A": 1.882, "bader_charge_e": 2.5}, "Ge": {"coordination": 4.0, "bond_A": 1.865, "bader_charge_e": 2.08}, "Be": {"coordination": 3.9, "bond_A": 1.811, "bader_charge_e": 1.73}, "N": {"coordination": 4.0, "bond_A": 1.872, "bader_charge_e": -2.35}}}, "gap_eV": {"r²SCAN+rVV10": 3.41, "HSE06": 4.28}}, "uniform_reversal": {"by the layered hexagonal structure": {"motion": "Each buckled layer flattens, and buckles the other way.", "barrier_meV_per_formula_unit": {"r²SCAN+rVV10": 291.7, "r²SCAN": 299.9, "PBEsol": 257.5, "LDA": 259.8, "HSE06": 289.3}, "polarisation_uC_per_cm2": {"r²SCAN+rVV10": 138.8, "r²SCAN": 138.4, "PBEsol": 137.8, "LDA": 140.0}, "steepest_slope_as_a_field_there_and_back_MV_per_cm": {"r²SCAN+rVV10": [32.9, 32.6], "r²SCAN": [33.9, 33.3], "PBEsol": [28.8, 28.9], "LDA": [29.8, 29.6]}, "reversed_state's_energy_meV_per_formula_unit": {"r²SCAN+rVV10": -0.8, "r²SCAN": -0.9, "PBEsol": -0.3, "LDA": -0.2}, "r²SCAN+rVV10": {"anions'_mean_travel_against_the_cations_A": 1.179, "effective_charge_of_an_anion_over_that_travel_e": -2.98, "images": {"charge_switched_uC_per_cm2": [0.0, 8.2, 19.7, 36.4, 61.2, 95.5, 138.1, 181.3, 216.0, 240.7, 257.7, 269.3, 277.5], "energy_meV_per_formula_unit": [0.0, 19.5, 66.5, 132.0, 206.9, 268.4, 292.1, 267.8, 205.9, 132.2, 65.4, 18.6, -0.8], "largest_force_left_eV_per_A": 0.08}}, "top": {"r²SCAN+rVV10": {"a_A": 3.235, "c_A": 4.244, "c_over_a": 1.312, "mean_u": 0.4994, "least_and_most_buckling_of_a_column_A": [0.0, 0.01], "volume_per_cation_site_A3": 19.23, "by_element": {"Al": {"coordination": 4.4, "bond_A": 1.926, "bader_charge_e": 2.52}, "Ge": {"coordination": 4.3, "bond_A": 1.895, "bader_charge_e": 2.17}, "Be": {"coordination": 3.4, "bond_A": 1.813, "bader_charge_e": 1.75}, "N": {"coordination": 4.3, "bond_A": 1.911, "bader_charge_e": -2.38}}}, "gap_eV": {"r²SCAN+rVV10": 2.39, "HSE06": 3.23}}}}, "lowest_free_path_found": {"search": "PET-MAD relaxed 10 paths, towards 1 reversed state. The one that was kept, by its r²SCAN+rVV10 top, began as the route by the layered hexagonal structure, taken by single columns. It has 19 high summits in PET-MAD, of which r²SCAN+rVV10 refined 1.", "barrier_meV_per_formula_unit": {"r²SCAN+rVV10": 81.5, "r²SCAN": 77.6, "PBEsol": 80.1, "LDA": 83.5, "HSE06": 78.0}, "r²SCAN+rVV10": {"barrier_eV_per_cell": 3.91, "barrier_over_the_lowest_uniform_one": 0.28, "columns_at_the_top": {"under a fifth of the way": 18, "on their way": 1, "over four fifths of the way": 5}}, "top": {"r²SCAN+rVV10": {"a_A": 3.088, "c_A": 5.006, "c_over_a": 1.621, "mean_u": 0.4383, "least_and_most_buckling_of_a_column_A": [-0.74, 0.65], "volume_per_cation_site_A3": 20.66, "by_element": {"Al": {"coordination": 3.9, "bond_A": 1.877, "bader_charge_e": 2.5}, "Ge": {"coordination": 4.0, "bond_A": 1.864, "bader_charge_e": 2.08}, "Be": {"coordination": 3.8, "bond_A": 1.797, "bader_charge_e": 1.73}, "N": {"coordination": 3.9, "bond_A": 1.868, "bader_charge_e": -2.35}}}, "gap_eV": {"r²SCAN+rVV10": 3.22, "HSE06": 4.07}}}, "changes": {"from": "AlN, stress-free", "the barrier to uniform reversal by the layered hexagonal structure, in meV per formula unit": {"r²SCAN+rVV10": 65.5, "r²SCAN": 65.1, "PBEsol": 63.0, "LDA": 65.7, "HSE06": 65.7, "methods_agree_on_the_sign": "yes"}, "the barrier on the lowest free path found, in meV per formula unit": {"r²SCAN+rVV10": -13.5, "r²SCAN": -13.8, "PBEsol": -12.4, "LDA": -12.5, "HSE06": -14.0, "methods_agree_on_the_sign": "yes"}, "the polarisation that reverses by the layered hexagonal structure, in μC/cm²": {"r²SCAN+rVV10": 3.8, "r²SCAN": 3.7, "PBEsol": 4.0, "LDA": 4.0, "methods_agree_on_the_sign": "yes"}}, "r²SCAN+rVV10_structure_at_the_top_by_the_layered_hexagonal_structure": {"cell_A": [[9.705, 0.0, 0.0], [0.0, 11.207, 0.0], [0.0, 0.0, 8.488]], "fractional_positions": {"Al": "0.9981 0.9972 0.9689; 0.1732 0.2440 0.9648; 0.0038 0.1657 0.2200; 0.1689 0.4131 0.2146; 0.0024 0.9974 0.4720; 0.1742 0.2426 0.4762; 0.0050 0.1648 0.7208; 0.1714 0.4116 0.7258; 0.0022 0.4993 0.9617; 0.0000 0.6674 0.2259; 0.1738 0.9214 0.2243; 0.0026 0.4998 0.4790; 0.1701 0.7549 0.4838; 0.0018 0.6671 0.7155; 0.1764 0.9259 0.7167; 0.3354 0.1590 0.2262; 0.4970 0.4125 0.2183; 0.4933 0.2466 0.4822; 0.3362 0.5003 0.9524; 0.4980 0.7598 0.9539; 0.4966 0.9247 0.2131; 0.4955 0.7578 0.4875; 0.4947 0.9271 0.7256; 0.8320 0.2445 0.9626; 0.6623 0.1646 0.2221; 0.6604 0.9992 0.4716; 0.8332 0.2467 0.4778; 0.6620 0.1652 0.7175; 0.8316 0.4144 0.7207; 0.6624 0.4971 0.9541; 0.8302 0.7548 0.9619; 0.8286 0.9213 0.2166; 0.6617 0.4982 0.4868; 0.8321 0.7527 0.4792; 0.6599 0.6656 0.7212; 0.8287 0.9216 0.7237", "Ge": "0.1687 0.7541 0.9562; 0.4956 0.2449 0.9580; 0.3328 0.6659 0.2197; 0.3368 0.5008 0.4900; 0.8340 0.4156 0.2200; 0.6654 0.6669 0.2202", "Be": "0.3474 0.0078 0.9550; 0.3373 0.0036 0.4854; 0.3315 0.1618 0.7144; 0.4992 0.4117 0.7228; 0.3375 0.6672 0.7218; 0.6604 0.9980 0.9672", "N": "0.0004 0.9982 0.2192; 0.1669 0.2508 0.2203; 0.0005 0.1667 0.4698; 0.1715 0.4175 0.4732; 0.9997 0.9987 0.7210; 0.1737 0.2463 0.7199; 0.0012 0.1657 0.9703; 0.1687 0.4166 0.9662; 0.9993 0.4989 0.2201; 0.1670 0.7495 0.2212; 0.0009 0.6672 0.4717; 0.1729 0.9190 0.4753; 0.0002 0.4985 0.7200; 0.1767 0.7444 0.7194; 0.0018 0.6680 0.9694; 0.1662 0.9142 0.9657; 0.3331 0.9974 0.2088; 0.5015 0.2499 0.2191; 0.3350 0.1591 0.4601; 0.4963 0.4174 0.4591; 0.3343 0.0129 0.7297; 0.4948 0.2569 0.7211; 0.3368 0.1637 0.9813; 0.4992 0.4143 0.9808; 0.3315 0.5014 0.2188; 0.5014 0.7493 0.2189; 0.3340 0.6644 0.4579; 0.4897 0.9190 0.4722; 0.3405 0.5046 0.7216; 0.4903 0.7472 0.7218; 0.3322 0.6686 0.9828; 0.5064 0.9230 0.9661; 0.6652 0.0012 0.2340; 0.8328 0.2519 0.2180; 0.6653 0.1714 0.4724; 0.8332 0.4173 0.4694; 0.6654 0.0014 0.7054; 0.8346 0.2494 0.7217; 0.6638 0.1615 0.9672; 0.8327 0.4168 0.9706; 0.6688 0.5008 0.2207; 0.8302 0.7479 0.2184; 0.6635 0.6665 0.4712; 0.8344 0.9153 0.4693; 0.6601 0.4953 0.7196; 0.8311 0.7483 0.7220; 0.6634 0.6649 0.9694; 0.8243 0.9203 0.9704"}}, "run_times": ["one route's r²SCAN+rVV10 relaxations and elastic bands in our DFT code, with starts and steps from PET-MAD (96 atoms): 771 s on 8 vCPUs (AMD EPYC 9755).", "a search for paths with PET-MAD, and its r²SCAN+rVV10 saddles in our DFT code, 2 runs (96 atoms): 1,899 to 6,850 s each on 16 vCPUs (AMD EPYC 9755, Intel Xeon 6975P-C).", "r²SCAN+rVV10 single points in our DFT code, with a search for lower electronic states and Bader charges (96 atoms): 388 s on 8 vCPUs (AMD EPYC 9755).", "the phases, bands and saddle relaxed again in r²SCAN, in our DFT code, with steps from PET-MAD (96 atoms): 397 s on 8 vCPUs (AMD EPYC 9755).", "r²SCAN single points in our DFT code, with a search for lower electronic states (96 atoms): 116 s on 8 vCPUs (AMD EPYC 9755).", "the phases, bands and saddle relaxed again in PBEsol, in our DFT code, with steps from PET-MAD (96 atoms): 376 s on 8 vCPUs (AMD EPYC 9755).", "PBEsol single points in our DFT code, with a search for lower electronic states (96 atoms): 68 s on 8 vCPUs (AMD EPYC 9755).", "the phases, bands and saddle relaxed again in LDA, in our DFT code, with steps from PET-MAD (96 atoms): 314 s on 8 vCPUs (AMD EPYC 9755).", "LDA single points in our DFT code, with a search for lower electronic states (96 atoms): 66 s on 8 vCPUs (AMD EPYC 9755).", "HSE06 single points in our DFT code, with a search for lower electronic states (96 atoms): 34 s on one H100.", "r²SCAN+rVV10 single points in our DFT code, with a search for lower electronic states and Berry phases (96 atoms): 127 s on 8 vCPUs (AMD EPYC 9755).", "r²SCAN single points in our DFT code, with a search for lower electronic states and Berry phases (96 atoms): 155 s on 8 vCPUs (AMD EPYC 9755).", "PBEsol single points in our DFT code, with a search for lower electronic states and Berry phases (96 atoms): 92 s on 8 vCPUs (AMD EPYC 9755).", "LDA single points in our DFT code, with a search for lower electronic states and Berry phases (96 atoms): 77 s on 8 vCPUs (AMD EPYC 9755)."]}